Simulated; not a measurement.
{"formula": "Cr2Ru5", "space_group": "C2/c", "property": "orbital make-up of the electronic states", "method": {"name": "r²SCAN, with Löwdin's projections of the states", "program": "our DFT code", "known_error": "In our tests on 61 crystals, our DFT code and VASP agreed within 0.05 eV on a centre and 1 point on a share nine times in ten, but another choice of orbitals often changes a share by 10 to 60% of itself, and typically moves a centre by 0.1 eV, or by 0.3 for an early metal's d and 0.7 for a metal's p."}, "notes": ["Our DFT code projects the states on free atoms' orbitals, made orthogonal by Löwdin's method, and our own script averages over energy, so counts and shares are approximate.", "A shell's centre is the mean energy of the middle 80% of its filled states, over all its element's atoms, and its marks are the means around their 10% and 90% points. Its count includes its share of the bonds, so a formally empty shell has one too.", "Energies are from the Fermi level, and states are counted down to −12 eV, or −17 for Cr 3d. A shell may have gaps between its marks, so its centre is a mean and needn't be a level. Weight in a distant band can pull a mark far out, and the centre too.", "Densities of states are of both spins, and are converged to about 5%, except beside narrow peaks and in dips. Those at the Fermi level are averaged over about 0.1 eV, so beside a steep edge they take in its tail.", "The rest of the states lies in shells that aren't named, such as most elements' outer s, or in no orbital, as between the atoms. Most metals' empty p shells aren't projected on, so their neighbours' counts and shares take in part of that weight.", "The remaining notes are on the crystal's structure and ground state.", "r²SCAN puts the magnetic metals Cr, Fe and Co too low in energy beside many of their compounds, so one that has been made can seem unstable, most of all where that element is among its competing phases.", "r²SCAN can give a metal moments that are too large, or that the real one lacks, and can choose the wrong order."], "caution": "The crystal's structure or ground state is in some doubt; see the notes after the results.", "values": {"filled_shells": {"Cr 3d": {"electrons_per_atom": 4.9, "centre_eV": -2.06, "lower_mark_eV": -4.6, "upper_mark_eV": -0.4}, "Ru 4d": {"electrons_per_atom": 7.2, "centre_eV": -2.99, "lower_mark_eV": -5.3, "upper_mark_eV": -0.7}}, "states_at_the_fermi_level_per_eV_per_atom": 0.93, "mean_states_per_eV_per_atom_in_ranges_from_the_fermi_level": {"−1.5 to 0 eV": 1.28, "−0.3 to 0 eV": 1.04, "0 to 0.3 eV": 0.77, "0 to 1.5 eV": 0.89}, "shares_at_the_fermi_level_percent": {"Ru 4d": 60, "Cr 3d": 31, "the rest": 10}, "states_at_the_fermi_level_per_eV_per_atom_of_its_element": {"Cr 3d": 1.0, "Ru 4d": 0.78}}, "structure": {"cell": {"a": 11.76, "b": 4.647, "c": 6.861, "beta": 95.08}, "sites": [["Cr", "8f", 0.0716, 0.1658, 0.1087], ["Ru", "4e", 0, 0.6684, 0.25], ["Ru", "8f", 0.1444, 0.333, 0.4664], ["Ru", "8f", 0.2121, 0.165, 0.8193]], "relaxed_in": "r²SCAN", "starting_structure": "a calculated one from the Alexandria database"}, "ground_state": {"method": "r²SCAN", "program": "our DFT code", "energy_above_hull_meV_per_atom": 67, "magnetic_order": "antiferromagnetic"}, "notes_on_the_results": {"notes": ["Within 1.5 eV of the Fermi level the density of states, per eV and atom and averaged over about 0.1 eV, is highest (1.59) at −1.35 eV. Within 1.5 eV of the Fermi level it is lowest (0.69) at +0.30 eV.", "The remaining notes are on the crystal's structure and ground state.", "In its magnetic order, a distortion strains the crystal by up to 0.3% and shifts atoms by up to 0.02 Å, which is averaged out in the structure that is given."]}, "run_times": {"this_property": ["Our DFT code, r²SCAN single point with density of states (28 atoms, 120 k-points, 880-point k-mesh for the density of states, spin-polarised): 6.7 min on 16 vCPUs (AMD EPYC)."]}}